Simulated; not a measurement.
{"material": "amorphous SiO₂/largely crystalline HfO₂ with an oxide layer of 50% Dy and 50% Lu", "family": "dipole layers between amorphous silica and largely crystalline hafnia", "design": {"dopant": "Lu", "codopant": "Dy", "share": 50}, "added_cations_1e14_per_cm2": {"Dy": 3.63, "Lu": 3.63}, "method": "Learned potentials made this structure. NEP89 quenched the two films, and PET-MAD relaxed them, and then, with every mass set to 25 u, melted the middle of the stack at 5000 K, held it at 3200 K for 4.5 ps, cooled it to 1400 K in 9 ps and then to 100 K, and relaxed it. r²SCAN in our DFT code at 500 eV (PAW, Γ point, dipole correction) then relaxed it for up to 12 steps, towards 0.12 eV/Å. Atoms tagged 0 stayed where the potentials put them, and those tagged 2 moved as one body. The undoped stacks' and crystalline oxides' values were calculated beforehand in our DFT code, with the same PAW files. A threshold shift is the vacuum step of a blank, which is the same stack with a layer of HfO₂, less this stack's. The learned potential is poor for open 4f shells, so it melted Y in place of Dy, and only the DFT relaxation tells the two apart. There Dy is trivalent, with its 4f electrons held in the core, so their levels are left out of the gap.", "check_against_measurements": "This method missed its check: for six elements, differences between mean shifts were 0.32 V off, where 0.25 was allowed and predicting no change gives 0.44. That supports a large change's direction, and not its size. The other quantities are unchecked. Measured with Dy alone, in other stacks: about −0.25 V from a 1 nm cap, of which an unknown share reached the interface (Van Elshocht et al., Journal of Vacuum Science and Technology B 27, 209, 2009). No measured shift was compared for Lu.", "limits": "There is no silicon channel, gate metal or fixed charge, and the layer was put at the interface by hand. The potentials have no explicit long-range electrostatics. PET-MAD's energies favour large dipoles more than r²SCAN's do, so it probably exaggerates differences between layers. The slab's free faces can set its gap. The melt's height is fixed by an assumed volume for each oxide, which the added thickness mostly repeats.", "note": "This is one small glass. Its step scatters from glass to glass by 0.6 to 1.2 V, depending on the layer, so only the mean of many is a prediction. A state's shares are as our DFT code divides it among the atoms, and another division would give other shares.", "caution": "Some of these results are doubtful; see the notes after them.", "zero_of_the_shifts": "The blank only adds HfO₂ to HfO₂, which should shift nothing, yet its vacuum step lies 0.26 ± 0.05 V from that of the stack with no layer, for an unknown cause. So the zero of these shifts is unsure by about that much, and those from the blank were mostly more negative than the measured ones.", "threshold_shift_of_all_cells_V": {"mean": -0.386, "standard_error": 0.072, "cells": 128, "mean_from_the_stack_with_no_layer": -0.121}, "r2SCAN": {"vacuum_step_hafnia_less_silica_eV": -0.979, "slab_gap_eV": 4.16, "highest_filled_state_shares": {"O": 0.9, "Si": 0.0, "Hf": 0.0, "Dy": 0.02, "Lu": 0.07}, "lowest_empty_state_shares": {"O": 0.4, "Si": 0.0, "Hf": 0.59, "Dy": 0.0, "Lu": 0.0}, "threshold_shift_V": -0.614, "largest_force_left_eV_per_angstrom": 0.115, "dopants": {"Dy": {"effective_coordination_number": 4.91, "oxygen_bond_angstrom": 2.256, "share_of_its_oxygens_on_Si": 0.56, "share_of_its_oxygens_on_Hf": 0.5}, "Lu": {"effective_coordination_number": 4.9, "oxygen_bond_angstrom": 2.189, "share_of_its_oxygens_on_Si": 0.39, "share_of_its_oxygens_on_Hf": 0.56}}, "Si_O_Si_bridges": 39, "oxygens_on_one_Si": 19, "O_O_bonds": 0}, "structure_from_the_learned_potentials": {"cell_angstrom": [10.5, 10.5, 29.0], "elements": "O O O Si O Si O Si O O O Si Si O Si O Si O O Si O O O Si Si O O O Si Si O Si O Si O Si O Si O Si O O Si O Si O O O O Si O O O O O O O O O O Si O Si O Si O O O O O Si O O O O O Hf O Hf Hf Hf Hf O O O O Hf O O Hf O O Hf O O Hf O O Hf O O O Hf O O O O Hf O Hf Hf O O O Hf O Hf O Hf O Hf O O Hf O O O O O O O O O O Hf Hf O Hf O Hf O O Hf O O O O Dy O Lu O Dy O Lu Dy O O Lu O Dy O O Lu O", "tags": "00010110010111000001011011011100011010101001101101001010110000110101000111112111221121212222221222112111212122122211121211122221211211212212211211111111111111111111", "positions_angstrom": [[5.747, 2.725, 7.655], [1.735, 3.892, 5.686], [0.318, 4.396, 7.833], [6.167, 3.156, 9.156], [6.294, 5.914, 7.515], [3.62, 4.442, 10.685], [2.476, 4.381, 9.528], [0.259, 4.372, 6.206], [9.318, 0.576, 5.425], [0.489, 3.106, 17.769], [5.131, 6.697, 5.419], [9.505, 9.655, 10.56], [0.934, 4.842, 9.29], [9.853, 6.834, 14.4], [8.843, 1.992, 6.085], [10.344, 5.91, 5.802], [7.461, 5.685, 8.617], [9.013, 8.357, 6.065], [1.593, 8.544, 7.789], [6.168, 1.743, 11.721], [6.5, 4.325, 5.464], [5.499, 8.764, 9.988], [9.608, 9.681, 12.183], [5.953, 2.95, 6.066], [1.438, 8.024, 9.304], [6.778, 7.883, 12.196], [3.918, 0.04, 8.652], [0.116, 4.178, 10.51], [9.544, 5.246, 14.587], [4.198, 8.925, 9.027], [9.634, 3.344, 5.595], [9.035, 6.769, 6.267], [1.346, 0.962, 8.457], [2.458, 9.254, 18.068], [4.932, 3.86, 9.905], [6.416, 5.857, 5.886], [0.306, 8.804, 10.122], [2.049, 9.017, 6.306], [6.526, 1.923, 10.143], [10.226, 0.905, 8.488], [7.113, 6.573, 9.925], [4.352, 7.884, 7.758], [3.193, 3.701, 6.415], [1.046, 6.478, 9.339], [6.875, 8.05, 10.59], [0.735, 9.336, 5.449], [2.896, 8.483, 9.976], [5.908, 3.111, 12.606], [9.304, 1.963, 7.654], [8.273, 1.102, 13.743], [8.743, 6.346, 7.839], [9.842, 10.011, 7.761], [2.986, 3.453, 11.936], [4.4, 3.028, 5.502], [8.109, 9.006, 10.139], [3.531, 5.275, 6.896], [4.001, 5.851, 11.288], [7.535, 1.082, 12.306], [7.236, 1.981, 5.75], [2.794, 10.474, 6.414], [9.833, 9.723, 6.161], [7.792, 6.409, 5.311], [0.31, 0.027, 12.925], [1.395, 0.842, 12.045], [3.943, 6.858, 6.522], [9.696, 0.693, 10.011], [7.516, 4.09, 8.934], [8.079, 5.058, 13.928], [2.828, 7.73, 5.708], [3.059, 2.506, 7.537], [2.815, 0.906, 7.766], [4.764, 0.988, 12.053], [9.531, 8.769, 16.118], [4.384, 2.331, 17.693], [10.321, 0.282, 18.649], [2.386, 2.63, 20.044], [0.59, 5.686, 23.258], [7.541, 2.815, 17.536], [6.53, 3.956, 14.538], [9.263, 9.258, 18.003], [2.341, 8.35, 22.154], [7.589, 5.687, 23.258], [2.692, 2.786, 15.197], [9.687, 5.845, 18.896], [7.59, 6.939, 21.675], [3.49, 0.645, 14.224], [9.339, 8.35, 22.156], [5.528, 3.012, 19.992], [7.588, 4.215, 21.87], [5.836, 3.099, 22.16], [0.588, 9.465, 21.871], [9.338, 4.539, 23.686], [7.591, 0.434, 23.264], [7.587, 1.688, 21.683], [9.621, 4.802, 16.186], [0.589, 0.433, 23.265], [5.844, 9.787, 23.686], [2.339, 4.537, 23.688], [3.616, 0.994, 16.185], [5.381, 0.014, 19.62], [7.592, 9.468, 21.867], [5.852, 7.751, 19.924], [7.78, 6.771, 19.567], [9.914, 1.273, 13.545], [5.834, 1.731, 23.637], [7.519, 7.883, 17.973], [2.337, 6.979, 23.626], [0.601, 1.89, 19.437], [5.839, 6.982, 23.628], [4.088, 5.686, 23.256], [4.027, 2.533, 13.56], [4.086, 4.213, 21.868], [9.337, 9.785, 23.689], [9.341, 1.729, 23.637], [0.739, 6.938, 19.578], [9.367, 8.175, 19.929], [5.915, 9.264, 18.288], [2.336, 1.727, 23.639], [9.109, 3.985, 18.137], [5.836, 4.541, 23.682], [4.121, 1.548, 19.613], [7.36, 4.938, 18.995], [3.881, 8.284, 18.023], [2.337, 3.096, 22.163], [0.589, 6.938, 21.673], [4.089, 6.939, 21.673], [2.342, 9.784, 23.684], [4.714, 4.837, 14.091], [9.342, 6.98, 23.63], [5.344, 2.199, 15.119], [2.385, 8.266, 20.038], [0.589, 1.686, 21.681], [6.102, 4.69, 16.3], [1.049, 8.298, 17.96], [9.337, 3.098, 22.162], [3.886, 6.822, 19.583], [4.086, 1.687, 21.681], [5.842, 8.35, 22.154], [7.802, 10.32, 14.608], [4.091, 0.434, 23.264], [4.094, 9.466, 21.87], [9.519, 3.033, 19.92], [5.821, 3.863, 18.179], [0.589, 4.213, 21.871], [2.226, 5.716, 19.438], [4.695, 5.594, 18.224], [0.263, 4.299, 13.985], [1.049, 8.023, 15.479], [5.215, 10.354, 16.675], [5.027, 6.7, 12.909], [2.657, 0.241, 18.742], [4.525, 6.248, 16.013], [6.153, 7.265, 14.92], [7.976, 8.116, 14.424], [3.189, 9.777, 12.633], [2.417, 9.783, 16.465], [7.616, 10.373, 17.855], [1.342, 4.195, 16.028], [1.136, 9.479, 13.791], [0.742, 3.067, 12.187], [3.603, 7.984, 13.602], [2.231, 6.107, 15.981], [6.953, 1.139, 16.295], [7.916, 2.373, 14.671]]}, "structure_after_r2SCAN": {"cell_angstrom": [10.5, 10.5, 29.0], "elements": "O O O Si O Si O Si O O O Si Si O Si O Si O O Si O O O Si Si O O O Si Si O Si O Si O Si O Si O Si O O Si O Si O O O O Si O O O O O O O O O O Si O Si O Si O O O O O Si O O O O O Hf O Hf Hf Hf Hf O O O O Hf O O Hf O O Hf O O Hf O O Hf O O O Hf O O O O Hf O Hf Hf O O O Hf O Hf O Hf O Hf O O Hf O O O O O O O O O O Hf Hf O Hf O Hf O O Hf O O O O Dy O Lu O Dy O Lu Dy O O Lu O Dy O O Lu O", "tags": "00010110010111000001011011011100011010101001101101001010110000110101000111112111221121212222221222112111212122122211121211122221211211212212211211111111111111111111", "positions_angstrom": [[5.747, 2.725, 7.655], [1.735, 3.892, 5.686], [0.318, 4.396, 7.833], [6.179, 3.155, 9.139], [6.294, 5.914, 7.515], [3.643, 4.47, 10.623], [2.49, 4.387, 9.473], [0.259, 4.372, 6.206], [9.318, 0.576, 5.425], [0.568, 3.162, 17.507], [5.131, 6.697, 5.419], [9.524, 9.659, 10.522], [0.947, 4.852, 9.272], [9.944, 6.882, 14.172], [8.843, 1.992, 6.085], [10.344, 5.91, 5.802], [7.461, 5.685, 8.617], [9.013, 8.357, 6.065], [1.593, 8.544, 7.789], [6.261, 1.729, 11.632], [6.5, 4.325, 5.464], [5.52, 8.788, 9.948], [9.635, 9.664, 12.144], [5.953, 2.95, 6.066], [1.457, 8.024, 9.305], [6.858, 7.978, 12.11], [3.918, 0.04, 8.652], [0.123, 4.171, 10.467], [9.627, 5.303, 14.348], [4.203, 8.932, 9.013], [9.634, 3.344, 5.595], [9.035, 6.769, 6.267], [1.346, 0.962, 8.457], [2.572, 9.223, 17.896], [4.956, 3.879, 9.867], [6.416, 5.857, 5.886], [0.326, 8.816, 10.102], [2.049, 9.017, 6.306], [6.546, 1.88, 10.044], [10.226, 0.905, 8.488], [7.112, 6.593, 9.907], [4.352, 7.884, 7.758], [3.193, 3.701, 6.415], [1.056, 6.484, 9.332], [6.916, 8.097, 10.51], [0.735, 9.336, 5.449], [2.915, 8.483, 9.965], [5.996, 3.129, 12.441], [9.304, 1.963, 7.654], [8.399, 1.147, 13.606], [8.743, 6.346, 7.839], [9.842, 10.011, 7.761], [3.04, 3.463, 11.849], [4.4, 3.028, 5.502], [8.142, 9.034, 10.023], [3.531, 5.275, 6.896], [3.991, 5.906, 11.18], [7.672, 1.116, 12.165], [7.236, 1.981, 5.75], [2.794, 10.474, 6.414], [9.833, 9.723, 6.161], [7.792, 6.409, 5.311], [0.407, 0.011, 12.788], [1.469, 0.81, 11.869], [3.943, 6.858, 6.522], [9.709, 0.707, 10.008], [7.516, 4.09, 8.934], [8.184, 5.088, 13.658], [2.828, 7.73, 5.708], [3.059, 2.506, 7.537], [2.815, 0.906, 7.766], [4.883, 0.953, 11.99], [9.669, 8.852, 15.874], [4.566, 2.365, 17.453], [10.502, 0.331, 18.405], [2.509, 2.686, 19.752], [0.708, 5.793, 22.976], [7.655, 2.876, 17.304], [6.633, 4.019, 14.328], [9.395, 9.344, 17.748], [2.459, 8.457, 21.872], [7.707, 5.794, 22.976], [2.777, 2.79, 15.059], [9.8, 5.906, 18.654], [7.708, 7.046, 21.393], [3.549, 0.649, 14.114], [9.457, 8.457, 21.875], [5.653, 3.089, 19.744], [7.705, 4.322, 21.589], [5.954, 3.206, 21.878], [0.706, 9.572, 21.589], [9.456, 4.646, 23.404], [7.708, 0.541, 22.982], [7.705, 1.795, 21.401], [9.68, 4.878, 15.951], [0.707, 0.54, 22.983], [5.962, 9.894, 23.404], [2.457, 4.644, 23.406], [3.635, 0.943, 16.087], [5.492, 0.052, 19.366], [7.71, 9.574, 21.585], [5.978, 7.819, 19.656], [7.903, 6.849, 19.296], [10.048, 1.272, 13.436], [5.952, 1.838, 23.355], [7.648, 7.936, 17.694], [2.455, 7.086, 23.344], [0.705, 1.986, 19.176], [5.957, 7.089, 23.346], [4.206, 5.793, 22.974], [4.119, 2.525, 13.465], [4.204, 4.32, 21.586], [9.455, 9.892, 23.407], [9.459, 1.836, 23.355], [0.828, 6.995, 19.308], [9.488, 8.257, 19.659], [6.042, 9.314, 18.029], [2.454, 1.834, 23.357], [9.196, 4.061, 17.881], [5.954, 4.648, 23.4], [4.263, 1.614, 19.352], [7.47, 5.025, 18.724], [4.027, 8.274, 17.731], [2.455, 3.203, 21.881], [0.707, 7.045, 21.391], [4.207, 7.046, 21.391], [2.46, 9.891, 23.402], [4.81, 4.898, 13.917], [9.459, 7.087, 23.348], [5.465, 2.279, 14.927], [2.518, 8.447, 19.657], [0.707, 1.793, 21.399], [6.228, 4.781, 16.079], [1.13, 8.29, 17.697], [9.455, 3.205, 21.88], [4.026, 6.882, 19.311], [4.204, 1.794, 21.399], [5.96, 8.457, 21.872], [7.885, 10.389, 14.474], [4.209, 0.541, 22.982], [4.212, 9.573, 21.588], [9.626, 3.121, 19.663], [5.945, 3.921, 17.925], [0.707, 4.32, 21.589], [2.348, 5.818, 19.299], [4.783, 5.617, 18.002], [0.361, 4.346, 13.789], [1.178, 8.017, 15.283], [5.302, 10.381, 16.438], [5.114, 6.736, 12.77], [2.864, 0.315, 18.343], [4.623, 6.328, 15.824], [6.267, 7.319, 14.738], [8.089, 8.189, 14.244], [3.289, 9.788, 12.518], [2.506, 9.703, 16.25], [7.734, 10.438, 17.63], [1.427, 4.229, 15.794], [1.267, 9.465, 13.61], [0.836, 3.044, 12.079], [3.687, 7.983, 13.507], [2.337, 6.121, 15.789], [7.009, 1.213, 16.096], [8.041, 2.441, 14.491]]}, "notes_on_the_results": {"known_limit": "Where our DFT code holds a lanthanide's 4f shell in the core, it uses pslibrary's PAW files with an added f projector. That projector was set by agreement with VASP, so a repeat in VASP isn't wholly independent. "}, "run_times": ["melt and quench of 2 cells with the learned potential PET-MAD, 64 runs (164 atoms): 3,044 to 5,144 s each on 4 vCPUs (AMD EPYC).", "r²SCAN relaxation in our DFT code, 128 runs (164 atoms): 127 to 1,263 s each on 16 vCPUs (AMD EPYC, Intel Xeon).", "HSE06 single point in our DFT code, 4 runs (164 atoms): 567 to 900 s each on 16 vCPUs (AMD EPYC)."]}